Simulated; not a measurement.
{"formula": "GeS", "space_group": "Pnma", "property": "the electronic and static permittivities, Born charges and optical vibrations at Γ", "method": {"name": "the dielectric response, starting from the crystal as relaxed in PBEsol", "program": "our DFT code", "run_in": "PBEsol", "as_run": ["Our DFT code calculated the response to a field and the vibrations at Γ by perturbation theory in PBEsol, for the relaxed crystal."], "by_quantity": ["birefringence: PBEsol, of the electrons alone, at long wavelengths; in size", "refractive index: PBEsol, of the electrons alone, at long wavelengths"], "in_general": "Perturbation theory gives the electronic permittivity and, except in most magnets, the Born charges. Where it can't take the ground state's functional, another stands in. Harmonic vibrations give the ions' part. Against measurements, r²SCAN's electronic permittivity was typically 5% off (HSE06's 2%), at worst 31% high or 66% low, and the top frequency 3%. Across 120 crystals, r²SCAN's static permittivity was typically 4% off below 20, and 21% above. Our DFT code gives the electrons' response and force constants. A repeat uses VASP. Our own scripts take slopes where runs give only forces or Berry phases, impose symmetry and sum rules, find the modes, and apply Gonze and Lee's formulas.", "caveats": ["In our tests r²SCAN's ε∞ was 7% above measurement in GaAs, but 29% in Cu₂O, whose band edge has d states."]}, "notes": ["Our DFT code calculated the response to a field and the vibrations at Γ by perturbation theory in PBEsol, for the relaxed crystal."], "caution": "Some of these results are doubtful; see the notes after them.", "values": {"electronic_permittivity": 16.36, "static_permittivity": 31.1, "refractive_index": 4.044, "birefringence": 0.207, "lowest_optical_vibration_at_Γ_in_cm⁻¹": 53, "highest_vibration_at_Γ_without_the_longitudinal_shift_in_cm⁻¹": 313, "highest_vibration_at_Γ_with_the_longitudinal_shift_in_cm⁻¹": 313}, "structure": {"cell": {"a": 10.292, "b": 3.662, "c": 4.154}, "sites": [["Ge", "4c", 0.1192, 0.25, 0.1206], ["S", "4c", 0.3523, 0.25, 1.0052]], "relaxed_in": "PBEsol", "starting_structure": "a measured one from the Crystallography Open Database"}, "notes_on_the_results": {"notes": ["Electronic permittivity ε∞, with the ions held: 16.74 along a, 16.99 along b and 15.33 along c, with a mean of 16.36. Well below the gap and above the vibrations, the mean gives a refractive index of 4.044, and the birefringence is 0.207. Light that passes straight through the layers has indices of 3.916 and 4.122, which differ by 0.207. In PBEsol, whose gaps are usually too narrow, the least direct gap is only 1.06 eV, so the index and the figures that follow from it may be too large. In our tests r²SCAN's ε∞ was 7% above measurement in GaAs, but 29% in Cu₂O, whose band edge has d states.", "Born charges in e, as means over directions: Ge +3.27 (principal values +2.71, +3.53 and +3.56), S −3.27 (principal values −3.91, −3.56 and −2.33).", "Static permittivity, with the ions free and the cell held: 31.8 along a, 35.9 along b and 25.5 along c, with a mean of 31.1. For a field straight across the layers it is 31.8. Of the 14.7 that the ions add to the mean, 6.32 comes from the vibration at 195 cm⁻¹ (kinetic energy 69% S and 31% Ge), 4.25 from that at 218 cm⁻¹ (70% S and 30% Ge) and 2.05 from that at 252 cm⁻¹ (81% S and 19% Ge). The lowest vibration that adds 0.1 or more is at 99 cm⁻¹ (82% Ge and 18% S), and adds 0.59. The polar vibrations' mean frequency, weighted by what each adds and taken over inverse squares, is 185 cm⁻¹.", "Optical vibrations at Γ, without the longitudinal shift, run from 53 to 313 cm⁻¹, and number 21. The lowest one's kinetic energy is 77% Ge and 23% S, and the highest one's 75% S and 25% Ge. With the field that a long polar wave brings, the polar vibrations reach 305 cm⁻¹ at most, so the highest frequency is still the 313 of one that isn't polar."], "on_the_method": {"caveats": ["In PBEsol, whose gaps are usually too narrow, the least direct gap is only 1.06 eV, so the index and the figures that follow from it may be too large."]}}, "run_times": {"this_calculation": ["Our DFT code, PBEsol DFPT Γ-point phonons, permittivity and Born charges with their ground state (8 atoms, 168 k-points, 2,304-point k-mesh for the field's response in a reduced basis): 3.0 min on 16 vCPUs (Intel Xeon)."]}}